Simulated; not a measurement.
{"formula": "RbZnO", "space_group": "Immm", "property": "spin–orbit splittings at the band edges", "method": {"name": "r²SCAN with spin–orbit coupling", "program": "dft", "known_error": "In our tests on 11 semiconductors with no atom heavier than tellurium, r²SCAN's split-off energies were typically 5% under the measured ones (in Carrier and Wei, arXiv:cond-mat/0403409), while its gaps are usually too narrow, and its spin splittings have had only one test against measurement (Sakano et al., arXiv:1205.3005)."}, "notes": ["The bands, and so the gap, were made self-consistent with spin–orbit coupling, with no atom moved.", "The crystal has an inversion, which with time reversal keeps every level twofold, so no band's spins are split.", "Coordinates of k are in the reciprocal axes of the conventional cell.", "The remaining notes are on the crystal's structure and ground state.", "The gap of an oxide of Zn, Cd, In or tetravalent Sn in r²SCAN+rVV10 is often half the real one."], "values": {"r²SCAN_gap_without_the_coupling_eV": 1.28, "r²SCAN_gap_with_the_coupling_eV": 1.28, "valence_top_at": "near k = (0.5, 0.5, 0.5)", "conduction_bottom_at": "zone-boundary point k = (0.5, 0.5, 0)", "valence_spin_splitting_meV": 0, "valence_spin_splitting_coefficient_α_eV_Å": 0, "conduction_spin_splitting_meV": 0, "conduction_spin_splitting_coefficient_α_eV_Å": 0}, "structure": {"cell": {"a": 4.966, "b": 5.357, "c": 10.984}, "sites": [["Rb", "4i", 0, 0, 0.2893], ["Zn", "4e", 0.2361, 0, 0], ["O", "4j", 0.5, 0, 0.1304]], "relaxed_in": "r²SCAN+rVV10", "starting_structure": "a calculated one from the Open Quantum Materials Database"}, "ground_state": {"method": "r²SCAN+rVV10", "program": "dft", "energy_above_hull_meV_per_atom": 53, "magnetic_order": "none"}, "notes_on_the_results": {"notes": ["Without the coupling, neither edge is a threefold level that lies clear of the other bands, so no split-off energy is given.", "The remaining notes are on the crystal's structure and ground state.", "The crystal's relaxation began in space group C2/m with 6 atoms in the primitive cell, and ended within 0.03 Å of the higher symmetry of space group Immm."]}, "run_times": {"this_property": ["r²SCAN single point, 2 runs (6 atoms): 8 s (60 k-points) and 12 s (240 k-points) on 4 vCPUs (Intel Xeon).", "r²SCAN single point with band energies, 3 runs (6 atoms, 60 k-points): from 7 s (bands at 15 k-points) to 13 s (bands at 133 k-points) on 4 vCPUs (Intel Xeon), summing to 29 s.", "r²SCAN+SOC single point with band energies (6 atoms, 60 k-points, with a search for the band edges over many further k-points): 16 s on 16 vCPUs (Intel Xeon).", "Together these used 7.5 vCPU-minutes."]}}